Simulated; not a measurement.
{"formula": "MgZnS2", "space_group": "P-4m2", "property": "lattice thermal conductivity", "of": {"temperature_K": 300}, "method": {"name": "the phonons' Boltzmann equation with three-phonon, four-phonon and isotope scattering, and wave-like tunnelling between branches, on forces from r²SCAN", "program": "The DFT code, phono3py 4.13 and FourPhonon 1.3, with our own scripts for the force constants", "known_error": "In our test of r²SCAN near 300 K on 44 crystals that are bonded in three dimensions, it lay typically 13% above single crystals' measured values and 50% above polycrystals', and one in ten was off by a factor of 2."}, "notes": ["Mg and Zn are ordered here on sites with like surroundings, over which a real sample may mix them at random. The conductivity is the ordered model's. Scattering by disorder is left out, so the disordered alloy's may be several times lower, above all where it mixes unlike masses.", "The conductivity is a mean over directions, for the perfect lattice as it is at 0 K, whether or not that survives to this temperature.", "The force constants were fitted to the forces in 128 randomly displaced supercells, with Born charges found by perturbation theory with r²SCAN.", "The strongest bonds set the cubic forces' share, which says little of a loosely held atom.", "The carriers' medians are weighted by the heat that each mode carries, and that of the free path needn't be the product of the other two. These medians follow whichever modes still carry the heat, so more scattering can raise them.", "Branches are counted from the lowest at each wavevector.", "The phonons' mesh has 3,757 wavevectors, and a listed mode's share of the heat is that of all its equivalent wavevectors together. The modes nearest Γ also stand for the longer waves that the mesh misses, so their shares, and those of the lowest frequencies, depend on the mesh.", "Tunnelling between branches is in the conductivity, and is left out of the shares of the heat and of the medians.", "The grains' walls are taken to scatter every phonon. The values by axis within one grain have the bulk crystal's tunnelling.", "Wavevectors q are in the reciprocal axes of the conventional cell.", "The remaining notes are on the crystal's structure and ground state.", "The gap in r²SCAN is typically 20 to 30% too narrow, by our tests."], "values": {"conductivity_W_per_m_K": 18, "conductivity_by_axis_W_per_m_K": {"a": 19, "b": 19, "c": 15}, "isotopically_pure_conductivity_W_per_m_K": 19, "conductivity_in_100_nm_grains_W_per_m_K": 8.7, "conductivity_by_axis_within_one_100_nm_grain_W_per_m_K": {"a": 10, "b": 10, "c": 6.0}, "frequency_below_which_heat_is_carried_in_100_nm_grains_cm-1": {"50%": 84, "90%": 158}, "percent_of_heat_by_the_lowest_three_branches_in_100_nm_grains": 69, "lattice_thermal_diffusivity_mm2_per_s": 10, "isochoric_heat_capacity_MJ_per_m3_K": 1.75, "heat_carriers": {"median_free_path_nm": 98, "median_speed_km_per_s": 2.9, "median_lifetime_ps": 30, "percent_of_heat_capacity_that_carries_half_the_heat": 1.4}, "frequency_below_which_heat_is_carried_cm-1": {"50%": 57, "90%": 138}, "percent_of_heat_by_frequency_cm-1": {"0 to 20": 12, "20 to 40": 23, "40 to 60": 19, "60 to 80": 16, "80 to 100": 10, "100 to 120": 7, "120 to 140": 5, "140 to 160": 4, "over 160": 5}, "percent_of_heat_by_branch": {"1": 30, "2": 31, "3": 21, "4": 10, "5": 7, "6": 1, "7 to 12": 1}, "modes_that_carry_the_most_heat": [{"branch": 3, "at": "q = (1/17, 0, 0)", "equivalent_wavevectors": 4, "frequency_cm-1": 30, "speed_km_per_s": 5.9, "lifetime_ps": 200, "percent_of_heat": 4.2}, {"branch": 2, "at": "q = (0, 0, 1/13)", "equivalent_wavevectors": 2, "frequency_cm-1": 16, "speed_km_per_s": 3.4, "lifetime_ps": 810, "percent_of_heat": 2.4}, {"branch": 1, "at": "q = (0, 0, 1/13)", "equivalent_wavevectors": 2, "frequency_cm-1": 16, "speed_km_per_s": 3.4, "lifetime_ps": 810, "percent_of_heat": 2.4}, {"branch": 2, "at": "q = (1/17, 0, 1/13)", "equivalent_wavevectors": 8, "frequency_cm-1": 19, "speed_km_per_s": 2.9, "lifetime_ps": 240, "percent_of_heat": 2.0}, {"branch": 3, "at": "q = (0, 0, 1/13)", "equivalent_wavevectors": 2, "frequency_cm-1": 26, "speed_km_per_s": 5.5, "lifetime_ps": 220, "percent_of_heat": 1.7}, {"branch": 3, "at": "q = (1/17, 1/17, 0)", "equivalent_wavevectors": 4, "frequency_cm-1": 38, "speed_km_per_s": 5.2, "lifetime_ps": 120, "percent_of_heat": 1.6}, {"branch": 3, "at": "q = (1/17, 1/17, 1/13)", "equivalent_wavevectors": 8, "frequency_cm-1": 48, "speed_km_per_s": 5.5, "lifetime_ps": 62, "percent_of_heat": 1.6}, {"branch": 2, "at": "q = (1/17, 0, 0)", "equivalent_wavevectors": 4, "frequency_cm-1": 19, "speed_km_per_s": 3.7, "lifetime_ps": 200, "percent_of_heat": 1.6}], "heat_capacity_weighted_anharmonic_linewidth_percent_of_frequency": 0.96, "cubic_forces_at_classical_thermal_displacements_percent_of_harmonic": 20, "four_phonon_percent_of_heat_carrying_phonons_scattering": 9, "tunnelling_percent_of_conductivity": 1}, "structure": {"cell": {"a": 3.901, "c": 5.545}, "sites": [["Mg", "1a", 0, 0, 0], ["Zn", "1c", 0.5, 0.5, 0.5], ["S", "2g", 0, 0.5, 0.2626]], "relaxed_in": "r²SCAN", "starting_structure": "a calculated one from the Materials Project"}, "ground_state": {"method": "r²SCAN", "program": "dft", "energy_above_hull_meV_per_atom": 31, "magnetic_order": "none"}, "notes_on_the_results": {"notes": ["The conductivity would be 11% higher without four-phonon scattering, and 3% lower in the relaxation-time approximation.", "Our own correction for the longest sound waves, which phono3py's mesh samples poorly, gives 10% of the conductivity.", "By the fitted force constants, the lowest optical mode at Γ is 109 cm⁻¹, moving the atoms mostly perpendicular to c, with 35% of its kinetic energy on S, 35% on Zn and 31% on Mg; and the lowest mode of the waves that double the cell, at R, is 66 cm⁻¹, moving the atoms mostly perpendicular to c, with 74% of its kinetic energy on Zn and 26% on S.", "A separate calculation of its harmonic spectrum, by frozen waves, found no imaginary mode at its own wavevectors."]}, "run_times": {"this_property": ["Drawing of randomly displaced supercells: 1 s on 4 vCPUs (Intel Xeon).", "r²SCAN single point, 122 runs: from 4 s (16 atoms, 18 k-points) to 43 s (32 atoms, 3×3×3 k-mesh) on 4 vCPUs, summing to 29 min.", "r²SCAN single point, 10 runs: from 5 s (28 atoms, 18 k-points) to 16 s (32 atoms, 3×3×3 k-mesh) on 16 vCPUs, summing to 78 s.", "r²SCAN DFPT permittivity and Born charges with their ground state (4 atoms, 96 k-points, further k-points of its own for the field's response): 17 s on 4 vCPUs (Intel Xeon Platinum 8488C).", "phono3py and FourPhonon, phonon Boltzmann transport with three-phonon scattering and randomly sampled four-phonon processes, after a fit of force constants to given forces (4 atoms, 3,757 three-phonon q-points): 2.4 min on 16 vCPUs (AMD EPYC).", "Together these used 3.0 vCPU-hours."]}}